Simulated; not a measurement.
{"formula": "Co2Ge3Se3", "space_group": "R-3", "property": "effective masses", "method": {"name": "r²SCAN without spin–orbit coupling or phonons, as the bare bands' conductivity masses, averaged over each edge's carriers at 300 K", "program": "The DFT code and BoltzTraP2 26.3.1", "known_error": "We have no test on the edges of a gap that may lie between d levels, whose masses depend strongly on the functional."}, "notes": ["A carrier's mass is the harmonic mean over directions.", "The distance to the next band is the least at one k-point, among the states within 0.1 eV of the edge.", "Coordinates of k are in the reciprocal axes of the conventional cell."], "caution": "Some of these results are doubtful; see the notes after them.", "structure": {"cell": {"a": 11.719, "c": 14.382}, "sites": [["Co", "6c", 0, 0, 0.2499], ["Co", "18f", 0.0009, 0.5001, 0.2517], ["Ge", "18f", 0.004, 0.167, 0.8396], ["Ge", "18f", 0.0575, 0.7864, 0.4433], ["Se", "18f", 0.0186, 0.1803, 0.3344], ["Se", "18f", 0.0541, 0.601, 0.6006]], "relaxed_in": "r²SCAN", "starting_structure": "a calculated one from the Materials Project"}, "values": {"electron_mass_mₑ": 1.7, "electron_masses_by_direction_mₑ": {"in the ab plane": 1.8, "along c": 1.5}, "electron_density_of_states_mass_mₑ": 5.8, "effective_density_of_conduction_states_at_300_K_per_cm3": 3.5e+20, "conduction_bottom_at": "near k = (0.38, −0.15, 0.58)", "distance_to_the_next_conduction_band_eV": 0.0, "hole_mass_mₑ": 0.25, "hole_density_of_states_mass_mₑ": 0.23, "effective_density_of_valence_states_at_300_K_per_cm3": 2.8e+18, "valence_top_at": "Γ", "distance_to_the_next_valence_band_eV": 0.6}, "ground_state": {"method": "r²SCAN", "program": "dft", "energy_above_hull_meV_per_atom": 0, "magnetic_order": "none"}, "notes_on_the_results": {"notes": ["The conduction band comes within 0.02 eV of its bottom at Γ too.", "HSE06 puts the conduction bottom at zone-boundary point k = (0, 0, 1.5), so the electrons' masses may differ from these.", "The remaining notes are on the crystal's structure and ground state.", "At its size, the gap in r²SCAN is typically 20 to 40% too narrow, by our tests, and can be under half the real one."]}, "run_times": {"this_property": ["r²SCAN single point with band energies, 7 runs (32 atoms, 54 k-points): from 12 s (bands at 1 k-point) to 3.3 min (bands at 320 k-points) on 16 vCPUs (AMD EPYC), summing to 13 min.", "BoltzTraP2, band interpolation and Boltzmann transport (32 atoms, 9 bands, 677 irreducible k-points): 15 s on 4 vCPUs (AMD EPYC).", "Together these used 3.4 vCPU-hours."]}}